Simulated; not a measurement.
{"formula": "K2U2VSe6", "space_group": "C2/m", "property": "Bader charges", "method": {"name": "r²SCAN+rVV10, with Bader's analysis of the density", "program": "our DFT code", "known_error": "In our tests on over 100 crystals, our DFT code's and VASP's mean charges of an element differed by 0.01 e in the median, and by about 0.3 e at most, in perchlorates, where our DFT code's match a calculation with all the electrons."}, "notes": ["A Bader charge is not an oxidation state: in a salt it's usually smaller, and in an alloy it also counts how the atoms share the space.", "Our own script averages the atoms' charges, and gives any maximum of the density on a bond between two like atoms of a non-metal or metalloid to those atoms.", "The values leave out spin–orbit coupling.", "The remaining notes are on the crystal's structure and ground state.", "A partly filled 5f shell has several states in r²SCAN, and a calculation can end in one that is up to 0.1 eV per atom above the lowest, with another gap and another ranking of the magnetic orders.", "The ground state's moments on uranium are the spins alone, without the orbital moments that spin–orbit coupling brings. The real moments on uranium, and their order, may be quite different, or they may vanish.", "r²SCAN puts the filled 5f levels of uranium too high and the empty ones too low, so the real gap may be much wider than r²SCAN's.", "With spin–orbit coupling a gap in r²SCAN+rVV10 is usually too narrow, so it needn't be nearer the real one than the gap without.", "r²SCAN+rVV10 can choose the wrong magnetic order, or give one to a crystal that really has none."], "caution": "The crystal's structure or ground state is in some doubt; see the notes after the results.", "structure": {"cell": {"a": 6.984, "b": 12.019, "c": 8.077, "beta": 107.05}, "sites": [["K", "4g", 0, 0.1699, 0], ["U", "4h", 0, 0.3324, 0.5], ["V", "2c", 0, 0, 0.5], ["Se", "4i", 0.2493, 0, 0.2997], ["Se", "8j", 0.2297, 0.1581, 0.701]], "relaxed_in": "r²SCAN+rVV10", "starting_structure": "a calculated one from the Alexandria database"}, "values": {"mean_charges_e": {"K": 0.81, "U": 1.93, "V": 1.3, "Se": -1.13}, "mean_basin_volumes_Å3": {"K": 22.1, "U": 20.8, "V": 12.5, "Se": 36.5}}, "ground_state": {"method": "r²SCAN+rVV10", "program": "our DFT code", "energy_above_hull_meV_per_atom": 36, "magnetic_order": "ferromagnetic", "kind_of_order_is_decided_in_this_method": false}, "notes_on_the_results": {"notes": ["The basins leave out 2% of the cell, where the density is under 0.001 electrons per bohr³.", "The remaining notes are on the crystal's structure and ground state.", "The magnetic order is undecided, since the lowest states are too close to rank with confidence."]}, "run_times": {"this_property": ["Our DFT code, r²SCAN+rVV10 single point with Bader charges (11 atoms, 168 k-points, spin-polarised): 43 s on 16 vCPUs (AMD EPYC)."]}}